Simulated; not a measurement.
{"formula": "LuNbO4", "space_group": "P2/c", "property": "surface energy and band edges", "of": {"face": "(0 1 0)", "termination": "2 O, with Lu at 0.89 Å beneath it as cut"}, "method": {"name": "r²SCAN on a slab, with HSE06 for the band edges that are marked so", "program": "dft", "known_error": "In our tests on ten faces, ionisation energies were on average 0.4 eV off in HSE06 and 0.8 in r²SCAN, and up to 1.1 and 1.7 too low (MgO), and seven faces' affinities 0.3 and 0.4 eV off on average, and up to 0.9 and 1.2; the surface energy is untested."}, "notes": ["The cut breaks 15.2 Lu–O (2.32 Å) bonds per nm², for the two new faces together.", "The slab is bare and stoichiometric. A learned potential (PET-OMat) chose its cut and starting positions, from which r²SCAN relaxed it, with its middle held. A reconstruction may have been missed.", "The remaining notes are on the crystal's structure and ground state.", "In a wide-gap oxide of Ti, V, Nb, Ta, Mo or W, the gap in r²SCAN is typically 0 to 15% below the measured edge of absorption, by our tests."], "structure": {"cell": {"a": 5.051, "b": 5.358, "c": 5.246, "beta": 95.29}, "sites": [["Lu", "2e", 0, 0.2409, 0.25], ["Nb", "2f", 0.5, 0.7088, 0.25], ["O", "4g", 0.2503, 0.0744, 0.5891], ["O", "4g", 0.2605, 0.4403, 0.9799]], "relaxed_in": "r²SCAN", "starting_structure": "a calculated one from the Materials Project", "slab": {"atoms": 36, "thickness_A": 16.1, "surface_cell": {"a": 5.05, "b": 5.25, "gamma": 95.3}}}, "values": {"surface_energy_J_per_m2": 0.77, "ionisation_energy_eV": 7.82, "electron_affinity_eV": 3.98, "ionisation_energy_hse06_eV": 8.6, "electron_affinity_hse06_eV": 3.62, "gap_at_face_eV": 3.84, "tensile_surface_stress_averaged_over_directions_N_per_m": 1.6, "outer_atoms_move_out_from_slab_middle_A": {"O": -0.01}}, "ground_state": {"method": "r²SCAN", "program": "dft", "energy_above_hull_meV_per_atom": 0, "magnetic_order": "none"}, "run_times": {"this_property": ["The learned potential PET-OMat, first guess at the structure, which DFT may not use (12 atoms): 9 s on 4 vCPUs (AMD EPYC).", "The learned potential PET-OMat, screening and relaxations of candidate slabs, 3 runs (at most 128 atoms): from 65 s (1 face) to 6.8 min (13 faces) on 16 vCPUs (Intel Xeon), summing to 11 min.", "r²SCAN relaxation in a fixed cell, 6 runs (cell with vacuum): from 15 s (24 atoms, 16 k-points, 7 steps) to 37 s (72 atoms, 9 k-points, 7 steps) on 16 vCPUs (AMD EPYC), summing to 2.1 min.", "r²SCAN single point, 9 runs: from 5 s (12 atoms, 80 k-points) to 35 s (48 atoms, 4 k-points, cell with vacuum) on 4 vCPUs (AMD EPYC), summing to 2.4 min.", "r²SCAN single point, 3 runs (cell with vacuum): from 12 s (36 atoms, 16 k-points) to 23 s (72 atoms, 9 k-points) on 16 vCPUs (AMD EPYC), summing to 50 s.", "r²SCAN single point with band energies, 3 runs (cell with vacuum): from 25 s (36 atoms, 16 k-points, bands at 38 k-points) to 48 s (72 atoms, 9 k-points, bands at 20 k-points) on 16 vCPUs, summing to 99 s.", "r²SCAN single point with band energies, 2 runs (12 atoms, bands at 1 k-point): 6 s (40 k-points) and 7 s (54 k-points) on 4 vCPUs (AMD EPYC).", "HSE06 single point with band energies (12 atoms, 40 k-points, bands at 3 k-points): 12 s on 16 vCPUs (AMD EPYC).", "HSE06 single point, 3 runs (cell with vacuum): from 21 s (24 atoms, 9 k-points) to 59 s (48 atoms, 4 k-points) on 16 vCPUs (AMD EPYC), summing to 1.9 min.", "Together these used 4.9 vCPU-hours.", "These runs were for 3 cuts of its faces together."]}}